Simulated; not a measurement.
{"film": "amorphous In–Ga oxide (In:Ga = 2:1)", "defect": "one F in place of an O", "series": "F atoms in place of O in amorphous In–Ga oxide (In:Ga = 2:1), from site to site", "method": "Plane-wave PAW DFT in our DFT code, at the one k-point (¼, ¼, ¼) and at the film's own fixed lattice. r²SCAN found the structures, with the middle of a smooth cutoff at 330 eV in the searches and then at 540 eV. HSE06, DD-PBE0 and HISS are single points at those structures, at 510 eV. DD-PBE0 has 1/ε∞ = 0.259 of exact exchange, by the film's calculated ε∞, and HISS is a double range-separated hybrid. An even number of electrons was relaxed without spin, and then tested for a lower magnetic state in r²SCAN, but not in the hybrids. \"HSE06, relaxed\" is no single point, but has each structure converged again in HSE06. At each charge DFT relaxed starting structures about the site. Where a first round of those gave a form of the wanted sort, with an even number of electrons, a learned potential proposed more. The lowest form of that sort was taken, which needn't be the lowest in the cell. Where hops were searched, it then settled, step by step, into any lower minimum that it reaches with its charge kept, either over less than 0.2 eV or, if that minimum is no hop away, by a way no higher than its lowest hop. The film wasn't annealed about it. At +1 it's the ion F⁻ at the chosen O's site, or within 2.5 Å of it. At −1, r²SCAN searched for a form that traps two further electrons on metals, of which one lies within 4.2 Å of that site or of the ion. Where there is none, or the level (+1/−1) lies over the conduction edge, it's a shallow donor as far as this search shows, and any such trap is at most metastable. Its starts had the ion at or beside its site, so that form and level are for an ion that has had no time to diffuse away. Parting into a neutral vacancy and a distant ion is often lower, and is estimated apart, where both were calculated. That adds the vacancy's formation energy to that of the added ion that is its cell's lowest in r²SCAN, with no interaction or barrier. Charge 0 wasn't searched, since all three traps of one electron that we tested gave it to the band in a larger cell. A formation energy has the Fermi level at the same method's conduction edge, counts F from ½F₂ and O from ½O₂ at rest, and has Kumagai and Oba's correction for a charge's images. A level (q/q′) is the Fermi level at which those charges' lowest forms tie. Unless they say otherwise, levels are counted from the same method's conduction edge in the perfect cell, with its atoms at rest, so a positive one is in the band. The valence edge is that cell's highest filled level, and a level under it means that the holes would rather be in the band. Two charges' forms may lie at different places, and what is calculated from both then includes the energy of that move. The edges are from a 2×2×2 mesh through Γ. Electrons that spread over more than a quarter of the atoms are the band's, and give no value. Atoms' charges and spins, lengths and harmonic wavenumbers are r²SCAN's, the last with all but the defect's own atoms held. A free energy adds the ideal gases, those atoms' modes and an O₂'s spin states, less the chosen O's three modes for each O of the film that those atoms include or replace, and no other change in the film's vibrations or edges. To see whether the glass itself had relaxed, each of r²SCAN's forms was undone and relaxed, which can miss a gain. A form one hop away wasn't, and may include one. It's the end of a hop that was recorded, and others may end lower. In, Ga and Zn count as bonded to O, F or N within 2.65, 2.35 and 2.5 Å, and to Cl within 0.35 more. Two anions are bonded within 2.1 Å, or 2.3 with Cl. A metal's count of O leaves out an added O₂. Its bond to O is broken or made if it passes that length by 0.15 Å on both sides. Coordinates are in Å from the middle of the defect's anions, or from the O that has most of a lone hole, as are a form's distances to the chosen site and to other forms. The film's change leaves out any atom that is added or taken out, with its bonds.", "film's_making": "The film is modelled by 8 cubic, periodic and stoichiometric cells of 180 atoms, with no surface and no hydrogen of their own. A learned potential cooled each from a melt, at 10 K/ps from 1,900 to 700 K, at no pressure. r²SCAN relaxed the cells to zero pressure, though a cube keeps a shear stress of about 1 GPa, and aged them: it put a vacancy (neutral, and +2) or a proton at each O, or a hydride beside each metal atom, relaxed, undid that and relaxed again, and kept any form that was over 0.04 eV lower with no O–O or metal–metal bond. A wider search can still find lower ones. A sputtered or ALD film isn't made so, and its structure may differ.", "known_errors": "At 30 sites of ten such defects in three compositions, r²SCAN's search was repeated with up to twice the starts and other random shakes. Of their 55 forms, 51 kept their energy within 0.05 eV. The other four differed by 0.3 to 0.5 eV (20 to 35% of r²SCAN's mean gap), two each way, so a search can miss a lower form. The two that fell were among the five traps beside F or Cl, so the level (+1/−1) may well be too high, there by 0.15 eV. In cells four times as large, relaxed again in r²SCAN at the lower cutoff and with no new search, 55 formation energies moved by 0.13 eV, and 39 levels by 0.12 (root mean squares; both about 9% of that gap). Those of charged added O, of two holes and of two trapped electrons moved by up to 0.5. At the same structures, 16 r²SCAN levels differed in VASP by 0.04 eV, and 47 formation energies by 0.08 (root mean squares; 3 and 6% of that gap). From each method's conduction edge, 27 two-electron levels of added O, and of N, F or Cl in an O's place, lay on average 0.60 eV higher in r²SCAN than in the RPA with G₀W₀'s edge, and 0.42 higher in HSE06 (20 and 14% of G₀W₀'s gap). DD-PBE0's and HISS's differed from the RPA's by 2 and 4% of it (root mean squares).", "lab_check": "No energy or level of this defect in an amorphous film was compared with a measurement, so those and their trends with composition are unchecked. In crystals, the enthalpies of making ZnF₂ and GaF₃ from their metals' oxides and F₂, with O₂ given off, were compared with measured ones, at 298 K and with r²SCAN's harmonic modes. HSE06's were 2.5% off (0.05 eV for each F; a root mean square), within our bar of 0.2 eV, r²SCAN's and DD-PBE0's 3%, and HISS's 6%. In crystalline In₂O₃ and ZnO, r²SCAN's search found no form that traps further electrons. That agrees with measured films of In₂O₃ and (Mg,Zn)O, in which F is a shallow donor, though most of their F gives no carrier. HSE06's gap of amorphous InGaZnO₄ is 21% under measured ones, and DD-PBE0's and HISS's are 8 to 9% over.", "cell": {"atoms": "In48 Ga24 O108", "side_Å": 13.19, "film's_density_g/cm³": 6.44}, "site": "cell 4, site 80 (In2Ga), an O that was chosen at random, apart from its cell's others", "that_O_in_the_perfect_film": {"its_metals_(and_how_many_O_each_has)": "Ga at 1.85 Å (4 O), In at 2.07 Å (6 O), In at 2.11 Å (6 O)", "Bader_charge_e": -1.3, "electron's_potential_energy_over_the_mean_at_O_eV": 0.09, "atoms_within_3.5_Å_of_it_xyz": "O 0.00 0.00 0.00; Ga 0.10 1.61 -0.91; In 1.71 -0.93 0.71; In -1.66 0.19 1.29; O -1.56 2.19 -0.14; O 0.69 -2.81 0.60; O 1.32 2.68 0.09; O 2.87 0.10 -0.86; O -2.84 -1.16 0.18; O 2.33 0.89 1.89; O 0.33 1.58 -2.72; O -0.64 1.14 2.91; O -1.39 -1.70 2.46; In -1.68 -2.85 0.65"}, "cell's_gap_eV": {"r²SCAN": 1.5, "HSE06": 2.51, "DD-PBE0": 3.29, "HISS": 3.47, "HSE06, relaxed": 2.59}, "calculated_static_permittivity_in_the_correction": 14.8, "charges": [{"charge": "+1", "starting_structures": "26", "it_is": "a fluoride ion", "its_anions": [{"atom": "F", "its_metals_(and_how_many_O_each_has)": "Ga at 1.97 Å (3 O), In at 2.20 Å (5 O), In at 2.29 Å (5 O)", "Bader_charge_e": -0.79}], "from_the_chosen_site_Å": 0.12, "film's_change": {"furthest_move": "O by 0.21 Å"}, "atoms_within_3.5_Å_xyz": "F 0.00 0.00 0.00; Ga 0.02 1.75 -0.90; In 1.75 -1.02 0.85; In -1.82 0.17 1.38; O -1.63 2.08 -0.06; O 2.78 0.03 -0.73; O 1.25 2.63 0.17; O 0.61 -2.79 0.67; O -2.76 -1.15 0.14; O 0.25 1.49 -2.66; O 2.23 0.82 1.97; O -0.74 1.11 2.88; O -1.53 -1.71 2.51; In -1.77 -2.90 0.72", "its_own_atoms'_wavenumbers_cm⁻¹": [399, 309, 199], "formation_energy_eV": {"r²SCAN": -1.02, "HSE06": -0.85, "DD-PBE0": -0.52, "HISS": -0.52, "HSE06, relaxed": -0.79}, "of_which_the_images'_correction_in_r²SCAN_eV": 0.1, "to_add_for_a_free_energy_eV": {"against": "1 bar of F₂ and 0.2 bar of O₂", "100 °C": -0.06, "250 °C": -0.09, "400 °C": -0.12}}, {"charge": "−1", "starting_structures": "34, of which 24 shared their charge with a band, or had no bond to hold it", "it_is": "a fluoride ion, with two electrons trapped near it", "its_anions": [{"atom": "F", "its_metals_(and_how_many_O_each_has)": "Ga at 2.00 Å (3 O), In at 2.18 Å (4 O), In at 2.22 Å (3 O)", "Bader_charge_e": -0.8}], "trapped_electrons": {"of_the_highest_filled_level": "In with 3 O has 22% (and gains 0.61 e), In with 4 O has 14% (and gains 0.38 e)", "closest_of_those_metals": "In–In at 3.07 Å, against 5.35 in the perfect film"}, "from_the_chosen_site_Å": 0.51, "film's_change": {"furthest_move": "In by 2.16 Å", "move_over_0.5_Å": "3 In", "bonds_broken": "5 In–O and 1 Ga–O", "bonds_made": "3 In–O"}, "atoms_within_3.5_Å_xyz": "F 0.00 0.00 0.00; Ga -0.16 1.58 -1.21; In -1.80 -0.30 1.20; In 0.64 -1.51 -1.49; O -1.77 1.86 -0.37; O 1.13 2.38 -0.16; O 2.17 0.65 1.69; O -0.81 0.68 2.74; O 2.58 -0.42 -1.37; O 0.51 -3.04 0.05; O -2.69 -1.54 -0.17; O 0.24 1.10 -2.91; In 0.77 2.00 2.30; In 3.04 1.27 -0.16; O -1.38 -2.20 2.29", "its_own_atoms'_wavenumbers_cm⁻¹": [355, 336, 252], "trapped_electrons'_Kohn–Sham_level_from_the_conduction_edge_eV": {"r²SCAN": -0.03, "HSE06": -0.46, "DD-PBE0": -1.14, "HISS": -0.86, "HSE06, relaxed": -0.7}, "formation_energy_eV": {"r²SCAN": 1.7, "HSE06": 1.47, "DD-PBE0": 1.15, "HISS": 1.19, "HSE06, relaxed": 1.41}, "of_which_the_images'_correction_in_r²SCAN_eV": 0.07, "to_add_for_a_free_energy_eV": {"against": "1 bar of F₂ and 0.2 bar of O₂", "100 °C": -0.06}}], "between_the_charges'_forms_in_r²SCAN_Å": {"+1 and −1": 0.5}, "levels_from_the_conduction_edge_eV": {"(+1/−1)": {"r²SCAN": 1.36, "HSE06": 1.16, "DD-PBE0": 0.83, "HISS": 0.85, "HSE06, relaxed": 1.1}}, "stablest_of_these_charges_at_the_conduction_edge,_before_any_hop": {"r²SCAN": "+1", "HSE06": "+1", "DD-PBE0": "+1", "HISS": "+1", "HSE06, relaxed": "+1"}, "those_methods_agree_on_it": true, "notes": ["At charge −1, in r²SCAN, the highest filled level lies over the conduction edge or within 0.3 eV of it, so in a larger cell the band may take its electrons.", "In r²SCAN, HSE06, DD-PBE0, HISS and relaxed HSE06 it's a shallow donor here, unless the ion can leave its site behind, and this form at −1 is at most metastable."], "note_on_the_runs": "A run of rough relaxations has up to four, with the time of all and the steps of the longest.", "run_times": ["rough r²SCAN relaxations of a search, in our DFT code, 20 runs (180 atoms): 80 to 2,775 s each on 4 vCPUs (AMD EPYC, Intel Xeon).", "relaxations with a learned potential, and not DFT (180 atoms): 7 s on one shared H100.", "r²SCAN relaxation and single point, in our DFT code, 2 runs (180 atoms): 285 to 401 s each on 8 vCPUs (AMD EPYC, Intel Xeon).", "single points in HSE06, DD-PBE0, HISS, with the search for lower states, in our DFT code, 2 runs (180 atoms): 46 to 54 s each on one H100.", "HSE06 relaxation and single point, in our DFT code, 2 runs (180 atoms): 23 to 25 s each on one H100.", "r²SCAN force constants by finite differences, in our DFT code, 3 runs (180 atoms): 190 to 449 s each on 8 vCPUs (AMD EPYC, Intel Xeon).", "the molecule F₂ in each method, with its modes, in our DFT code (2 atoms): 170 s on 8 vCPUs (AMD EPYC).", "the molecule O₂ in each method, in our DFT code (2 atoms): 82 s on one H200.", "rough r²SCAN relaxations of a search, in our DFT code (180 atoms): 8 s on one H200.", "r²SCAN relaxation and single point, in our DFT code (180 atoms): 13 s on one H200.", "single points in HSE06, DD-PBE0, HISS, with the search for lower states, in our DFT code (180 atoms): 53 s on one H200.", "HSE06 relaxation and single point, in our DFT code (180 atoms): 27 s on one H200.", "single points in r²SCAN, HSE06, DD-PBE0, HISS, with the search for lower states, in our DFT code (180 atoms): 131 s on one H200.", "single points in HSE06, with the search for lower states, in our DFT code (180 atoms): 43 s on one H200."]}